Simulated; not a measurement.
{"formula": "Mo15Se19", "space_group": "P6_3/m", "property": "band gap", "method": {"name": "HSE06, without phonons or spin–orbit coupling", "program": "dft", "known_error": "In our tests HSE06 closed several narrow gaps, of up to 0.3 eV, and an optical one of 0.75 eV. A zero can also be false where the real crystal has a lower symmetry."}, "notes": ["The calculation keeps the crystal's symmetry, so it could miss a gap that needs orbitals or charges to order, or atoms to pair."], "values": {"band_gap_eV": 0.0}, "structure": {"cell": {"a": 9.614, "c": 19.773}, "sites": [["Mo", "6h", 0.1684, 0.5119, 0.25], ["Mo", "12i", 0.018, 0.1674, 0.0591], ["Mo", "12i", 0.1838, 0.6842, 0.1342], ["Se", "4e", 0, 0, 0.1608], ["Se", "4f", "1/3", "2/3", 0.0322], ["Se", "6h", 0.0352, 0.6897, 0.25], ["Se", "12i", 0.0054, 0.373, 0.1444], ["Se", "12i", 0.0308, 0.3246, 0.5476]], "relaxed_in": "r²SCAN", "starting_structure": "a calculated one from the Materials Project"}, "ground_state": {"method": "r²SCAN", "program": "dft", "energy_above_hull_meV_per_atom": 47, "band_gap_eV": 0.0, "magnetic_order": "none"}, "run_times": {"this_property": ["HSE06 single point with band energies (68 atoms, 4 k-points, bands at 3 k-points): 12 min on 32 vCPUs (AMD EPYC).", "HSE06 single point (68 atoms, 4 k-points): 4.6 min on 32 vCPUs (AMD EPYC).", "Together these used 9.0 vCPU-hours."]}}